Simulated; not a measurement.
{"formula": "Hf3Ni", "space_group": "Pm-3n", "property": "orbital make-up of the electronic states", "method": {"name": "r²SCAN, with Löwdin's projections of the states", "program": "our DFT code", "known_error": "In our tests on 61 crystals, our DFT code and VASP agreed within 0.05 eV on a centre and 1 point on a share nine times in ten, but another choice of orbitals often changes a share by 10 to 60% of itself, and typically moves a centre by 0.1 eV, or by 0.3 for an early metal's d and 0.7 for a metal's p."}, "notes": ["Our DFT code projects the states on free atoms' orbitals, made orthogonal by Löwdin's method, and our own script averages over energy, so counts and shares are approximate.", "A shell's centre is the mean energy of the middle 80% of its filled states, over all its element's atoms, and its marks are the means around their 10% and 90% points. Its count includes its share of the bonds, so a formally empty shell has one too.", "Energies are from the Fermi level, and states are counted down to −12 eV, or −17 for Hf 5d. A shell may have gaps between its marks, so its centre is a mean and needn't be a level. Weight in a distant band can pull a mark far out, and the centre too.", "Densities of states are of both spins, and are converged to about 5%, except beside narrow peaks and in dips. Those at the Fermi level are averaged over about 0.1 eV, so beside a steep edge they take in its tail.", "The rest of the states lies in shells that aren't named, such as most elements' outer s, or in no orbital, as between the atoms. Most metals' empty p shells aren't projected on, so their neighbours' counts and shares take in part of that weight.", "These states are calculated without spin–orbit coupling, which would split Hf 5d."], "structure": {"cell": {"a": 5.315}, "sites": [["Hf", "6c", 0.25, 0, 0.5], ["Ni", "2a", 0, 0, 0]], "relaxed_in": "r²SCAN", "starting_structure": "a guess, made by putting other elements into a known structure and scaling its cell"}, "values": {"filled_shells": {"Hf 5d": {"electrons_per_atom": 3.1, "centre_eV": -1.56, "lower_mark_eV": -3.5, "upper_mark_eV": -0.3}, "Ni 3d": {"electrons_per_atom": 8.7, "centre_eV": -1.81, "lower_mark_eV": -2.7, "upper_mark_eV": -0.9}}, "states_at_the_fermi_level_per_eV_per_atom": 1.25, "mean_states_per_eV_per_atom_in_ranges_from_the_fermi_level": {"−1.5 to 0 eV": 1.3, "−0.3 to 0 eV": 1.17, "0 to 0.3 eV": 0.97, "0 to 1.5 eV": 0.88}, "shares_at_the_fermi_level_percent": {"Hf 5d": 78, "Ni 3d": 10, "the rest": 12}, "states_at_the_fermi_level_per_eV_per_atom_of_its_element": {"Hf 5d": 1.3, "Ni 3d": 0.48}}, "ground_state": {"method": "r²SCAN", "program": "our DFT code", "energy_above_hull_meV_per_atom": 249, "magnetic_order": "none"}, "notes_on_the_results": {"notes": ["Within 1.5 eV of the Fermi level the density of states, per eV and atom and averaged over about 0.1 eV, is highest (1.83) at +1.40 eV. Within 1.5 eV of the Fermi level it is lowest (0.27) at +0.85 eV.", "The remaining notes are on the crystal's structure and ground state.", "Another structure of this formula, one from Alexandria in space group Cmcm, lies 233 meV per atom below the crystal."]}, "run_times": {"this_property": ["Our DFT code, r²SCAN single point with density of states (8 atoms, 7×7×7 k-mesh, 13×13×13 k-mesh for the density of states): 56 s on 4 vCPUs (Intel Xeon)."]}}